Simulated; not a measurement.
{"formula": "ScTi2ZnN", "space_group": "P4/mmm", "property": "altermagnetism and spin splitting", "method": {"name": "r²SCAN", "program": "dft", "known_error": "Its classing of a given order agreed with a second analysis for all 137 antiferromagnets in our tests, so it is as sure as the calculated order and structure."}, "caution": "The crystal's structure or ground state is in some doubt; see the notes after the results.", "structure": {"cell": {"a": 4.11, "c": 4.338}, "sites": [["Sc", "1a", 0, 0, 0], ["Ti", "2e", 0, 0.5, 0.5], ["Zn", "1c", 0.5, 0.5, 0], ["N", "1b", 0, 0, 0.5]], "relaxed_in": "r²SCAN", "starting_structure": "a calculated one from the Alexandria database"}, "values": {"is_altermagnet": false, "largest_spin_moment_within_a_sphere_μB": 0.22}, "ground_state": {"method": "r²SCAN", "program": "dft", "energy_above_hull_meV_per_atom": 45, "magnetic_order": "antiferromagnetic"}, "notes_on_the_results": {"notes": ["In the calculated order, spins are parallel out to 4.11 Å, and opposed in all of the Ti–Ti pairs at 4.34 Å and in all at 5.22 Å. The real crystal's pattern can be another.", "It isn't an altermagnet, since a translation takes one spin's atoms to the other's, which makes the two spins' bands the same at every k-point. None of the orders that were searched is one.", "The remaining notes are on the crystal's structure and ground state.", "Only some starts reach its moments, and DFT often gives such a metal moments that the real one lacks, so this one's may not be real."]}}